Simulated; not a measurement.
{"material": "GaN with B on 16.7% of the cation sites, as a (0001) film at +3% biaxial strain", "series": ["GaN with 8 X on cation sites, in a cell of 48 formula units, as a film at +3% strain: the element X changes", "Wurtzites with 8 B on cation sites, in a cell of 48 formula units, as a film at +3% strain: the host changes", "GaN with n B on cation sites, in a cell of 48 formula units, as a film at +3% strain: the number n changes", "GaN with 8 B on cation sites, in a cell of 48 formula units, as a film: the strain changes"], "method": "Plane-wave PAW DFT in our DFT code, with static nuclei, in a neutral periodic cell of 48 formula units, Ga40B8N48. Structures were searched with the learned potential PET-MAD, which also proposed the steps, and relaxed on r²SCAN+rVV10's forces at the k-point (¼, ¼, ¼). Values in r²SCAN, PBEsol and LDA are each relaxed again in that functional, on its own lattice, and HSE06's are single points on the r²SCAN+rVV10 structures. Energies, gaps and charges are taken on four k-points that include Γ, after a search for lower electronic states, which also tries spin in the main method, and in the others if the gap is narrow. A gap is between the last filled and the first empty level there, a defect's included. The smooth cutoff is centred at 570 eV, or 510 eV in HSE06. The film is a bulk cell with no surfaces, whose plane is held at this strain from the same composition's stress-free wurtzite phase (positive is tensile). Its height is free. The cations are in one fixed quasi-random arrangement. Coordinations are Hoppe's effective ones, with their weighted bond lengths. The layered structure is the wurtzite's own cell, relaxed with each column's mean buckling held at zero, so it needn't be a minimum. Two cells' levels are lined up by the mean electrostatic potential at their N atoms. There is no vibrational, surface or interface energy.", "known_errors": ["The checks against measurements give mean differences, for r²SCAN+rVV10 unless another method is named. Our marks were set beforehand. A value's is in brackets, and changes between compositions or stresses have to be within 50% of their size, with 80% going the right way.", "The lattice constant a, against AlScN and GaScN films: 0.8% off on 13 values (mark 1%); the changes are 31% off; 9 of 9 go the right way. This met our marks.", "The ratio c/a, against AlScN, AlBN, GaScN and ZnMgO films: 0.9% off on 20 values (mark 1.5%); the changes are 33% off; 12 of 12 go the right way. This met our marks.", "The HSE06 gap, against AlScN, AlBN, AlYN and ZnMgO films: 12% off on 13 values (mark 10%); the changes are 39% off; 7 of 8 go the right way. This missed our marks.", "The dopant's share past which rock salt is lower than wurtzite, against where it first appears in films: 33% off on 4 values (mark 25%). This missed our marks. It's 49% against 35 to 40% in AlScN, 37% against 58% in ZnMgO, and 19% against 30% in AlCrN.", "Other dopants weren't checked, nor the effects of vacancies or strain.", "VASP's r²SCAN+rVV10 differs by 1% on 7 energies (of 339 meV per formula unit on average).", "In undoped crystals, on 33 energies (of 350 meV per formula unit on average), the differences from the RPA are 3% for r²SCAN+rVV10, 5% for r²SCAN, 9% for PBEsol, 6% for LDA and 4% for HSE06.", "A doped cell's stress-free phases are searched twice, the second time harder. So a lower form may remain.", "Another quasi-random arrangement of the dopants changed 36 energies between phases by 5% on average, and 27 meV per formula unit at most."], "energy_over_the_wurtzite_phase_meV_per_formula_unit": {"layered hexagonal (held flat)": {"r²SCAN+rVV10": 364.1, "r²SCAN": 356.2, "PBEsol": 359.9, "LDA": 379.4, "HSE06": 361.3, "methods_agree_on_the_sign": "yes"}}, "lowest_of_these": {"r²SCAN+rVV10": "wurtzite", "r²SCAN": "wurtzite", "PBEsol": "wurtzite", "LDA": "wurtzite", "HSE06": "wurtzite"}, "changes": {"from": "GaN with B on 16.7% of the cation sites, as a (0001) film at 0% biaxial strain", "the layered hexagonal (held flat) phase's energy over the wurtzite phase's, in meV per formula unit": {"r²SCAN+rVV10": -51.4, "r²SCAN": -39.7, "PBEsol": -49.5, "LDA": -57.2, "HSE06": -39.4, "methods_agree_on_the_sign": "yes"}, "the wurtzite phase's gap, in eV": {"r²SCAN+rVV10": -0.62, "r²SCAN": -0.58, "PBEsol": -0.67, "LDA": -0.71, "HSE06": -0.61, "methods_agree_on_the_sign": "yes"}, "the wurtzite phase's last filled and first empty levels, in eV": {"HSE06": [0.36, -0.25]}}, "phases": {"wurtzite": {"search": "PET-MAD relaxed 17 starts, of which 17 kept this phase, and r²SCAN+rVV10 refined 1.", "r²SCAN+rVV10": {"a_A": 3.162, "c_A": 4.949, "c_over_a": 1.565, "mean_u": 0.3799, "least_and_most_buckling_of_a_column_A": [0.49, 0.81], "volume_per_cation_site_A3": 21.43, "by_element": {"Ga": {"coordination": 4.0, "bond_A": 1.958, "bader_charge_e": 1.65}, "B": {"coordination": 3.7, "bond_A": 1.619, "bader_charge_e": 2.21}, "N": {"coordination": 3.2, "bond_A": 1.831, "bader_charge_e": -1.75}}, "mean_stress_in_the_plane_GPa": 10.5}, "r²SCAN": {"a_A": 3.169, "c_A": 4.959}, "PBEsol": {"a_A": 3.166, "c_A": 4.956}, "LDA": {"a_A": 3.14, "c_A": 4.913}, "gap_eV": {"r²SCAN+rVV10": 2.06, "r²SCAN": 2.03, "PBEsol": 1.62, "LDA": 1.87, "HSE06": 2.95}}, "layered hexagonal (held flat)": {"r²SCAN+rVV10": {"a_A": 3.162, "c_A": 5.03, "c_over_a": 1.591, "mean_u": 0.5, "least_and_most_buckling_of_a_column_A": [0.0, 0.0], "volume_per_cation_site_A3": 21.78, "by_element": {"Ga": {"coordination": 3.5, "bond_A": 1.92, "bader_charge_e": 1.68}, "B": {"coordination": 2.8, "bond_A": 1.487, "bader_charge_e": 2.25}, "N": {"coordination": 2.6, "bond_A": 1.745, "bader_charge_e": -1.78}}, "mean_stress_in_the_plane_GPa": 3.9}, "r²SCAN": {"a_A": 3.169, "c_A": 5.08}, "PBEsol": {"a_A": 3.166, "c_A": 5.036}, "LDA": {"a_A": 3.14, "c_A": 4.972}, "gap_eV": {"r²SCAN+rVV10": 1.71, "r²SCAN": 1.68, "PBEsol": 1.29, "LDA": 1.53, "HSE06": 2.58}, "last_filled_and_first_empty_levels'_shifts_from_the_wurtzite_phase_eV": {"HSE06": [0.24, -0.13]}}}, "r²SCAN+rVV10_structure_of_the_wurtzite_phase": {"cell_A": [[9.487, 0.0, 0.0], [0.0, 10.955, 0.0], [0.0, 0.0, 9.897]], "fractional_positions": {"Ga": "0.9950 0.9980 0.0010; 0.1695 0.2540 0.9987; 0.9990 0.1733 0.2498; 0.1729 0.4265 0.2520; 0.0050 0.0006 0.4994; 0.1745 0.2535 0.4991; 0.0030 0.1677 0.7505; 0.1763 0.4315 0.7384; 0.9967 0.4978 0.0055; 0.1728 0.7451 0.9951; 0.9993 0.6613 0.2501; 0.1719 0.9125 0.2537; 0.0036 0.5030 0.4946; 0.1799 0.7475 0.4964; 0.0006 0.6680 0.7491; 0.1730 0.9143 0.7425; 0.3380 0.0005 0.9973; 0.5010 0.2461 0.9980; 0.3348 0.1672 0.2565; 0.4956 0.4361 0.2557; 0.4931 0.2593 0.5052; 0.3370 0.1717 0.7438; 0.3401 0.5076 0.9826; 0.4894 0.7498 0.0037; 0.4872 0.9104 0.2466; 0.4874 0.7445 0.4827; 0.4948 0.9110 0.7465; 0.8307 0.2485 0.0081; 0.6626 0.1742 0.2453; 0.6536 0.0034 0.4971; 0.8321 0.2523 0.4951; 0.6687 0.1619 0.7580; 0.8317 0.4146 0.7509; 0.6710 0.5017 0.0105; 0.8180 0.7500 0.0050; 0.8201 0.9136 0.2464; 0.6544 0.4956 0.4971; 0.8293 0.7526 0.4989; 0.6445 0.6578 0.7504; 0.8232 0.9157 0.7564", "B": "0.3345 0.0001 0.5037; 0.5410 0.3975 0.7658; 0.3317 0.6636 0.2464; 0.3260 0.5139 0.5018; 0.3274 0.6655 0.7323; 0.6624 0.9983 0.0059; 0.8391 0.4183 0.2607; 0.7069 0.6423 0.2695", "N": "0.9960 0.9963 0.1963; 0.1703 0.2565 0.1948; 0.0033 0.1705 0.4431; 0.1896 0.4304 0.4477; 0.9970 0.9960 0.6952; 0.1693 0.2575 0.6922; 0.9996 0.1676 0.9464; 0.1688 0.4221 0.9373; 0.9794 0.4871 0.2041; 0.1792 0.7357 0.1951; 0.0018 0.6742 0.4433; 0.1913 0.9267 0.4509; 0.9920 0.5010 0.6880; 0.1843 0.7431 0.6920; 0.9925 0.6695 0.9471; 0.1675 0.9154 0.9388; 0.3285 0.0050 0.1877; 0.4959 0.2650 0.1918; 0.3369 0.1467 0.4531; 0.4694 0.4308 0.4489; 0.3362 0.0045 0.6675; 0.5091 0.2735 0.7039; 0.3334 0.1666 0.9366; 0.5123 0.4116 0.9173; 0.3338 0.5262 0.1819; 0.4577 0.7412 0.1949; 0.3300 0.6470 0.4151; 0.4750 0.9252 0.4452; 0.3180 0.5363 0.6595; 0.4739 0.7385 0.6830; 0.3329 0.6670 0.9003; 0.5192 0.9250 0.9461; 0.6576 0.0005 0.1699; 0.8306 0.2766 0.2030; 0.6595 0.1725 0.4399; 0.8326 0.4191 0.4215; 0.6599 0.9994 0.6888; 0.8325 0.2477 0.6909; 0.6672 0.1428 0.9547; 0.8307 0.4140 0.9428; 0.6905 0.5103 0.2109; 0.8085 0.7322 0.2036; 0.6698 0.6618 0.4181; 0.8272 0.9211 0.4400; 0.6459 0.4825 0.6970; 0.8202 0.7455 0.6937; 0.6560 0.6640 0.9429; 0.8065 0.9252 0.9551"}}, "run_times": ["one phase's search with PET-MAD, and its r²SCAN+rVV10 relaxations in our DFT code (96 atoms): 242 s on 4 vCPUs (AMD EPYC).", "one phase's search with PET-MAD, and its r²SCAN+rVV10 relaxations in our DFT code (96 atoms): 132 s on 8 vCPUs (AMD EPYC).", "one phase's r²SCAN+rVV10 relaxations in our DFT code as a clamped film, with starts and steps from PET-MAD (96 atoms): 179 s on 8 vCPUs (AMD EPYC).", "one route's r²SCAN+rVV10 relaxations and elastic bands in our DFT code, with starts and steps from PET-MAD (96 atoms): 539 s on 8 vCPUs (AMD EPYC).", "r²SCAN+rVV10 single points in our DFT code, with a search for lower electronic states and Bader charges (96 atoms): 225 s on 16 vCPUs (Intel Xeon).", "the phases, bands and saddle relaxed again in r²SCAN, in our DFT code, with steps from PET-MAD (96 atoms): 948 s on 8 vCPUs (Intel Xeon).", "r²SCAN single points in our DFT code, with a search for lower electronic states (96 atoms): 58 s on 16 vCPUs (Intel Xeon 6975P-C).", "the phases, bands and saddle relaxed again in PBEsol, in our DFT code, with steps from PET-MAD (96 atoms): 365 s on 8 vCPUs (AMD EPYC).", "PBEsol single points in our DFT code, with a search for lower electronic states (96 atoms): 51 s on 16 vCPUs (Intel Xeon).", "the phases, bands and saddle relaxed again in LDA, in our DFT code, with steps from PET-MAD (96 atoms): 382 s on 8 vCPUs (AMD EPYC).", "LDA single points in our DFT code, with a search for lower electronic states (96 atoms): 101 s on 16 vCPUs (Intel Xeon Platinum 8259CL).", "HSE06 single points in our DFT code, with a search for lower electronic states (96 atoms): 27 s on one H100."]}